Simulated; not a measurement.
{"formula": "Pd5Pt5Cu2", "space_group": "C2/m", "property": "relaxed structure and formation energy", "method": {"name": "r²SCAN", "program": "dft", "known_error": "On alloys and other crystals with few anions or none in our tests, it missed measured formation enthalpies by 0.05 eV per atom and volumes by 1.5% on average. Its competing phases and elements may have used any of our builds. Put on one zero, their energies agreed within 0.13 meV per atom in nine of ten, but about one magnetic run in fifty ended in another state."}, "notes": ["A learned potential took the relaxation's first steps, and DFT finished it. No distortion of lower symmetry was looked for, except any that an order of spins or orbitals brings, so the crystal may be unstable against one.", "The values with spin–orbit coupling rest on a further run, with no atom moved. All the others leave it out.", "The hull is built from a list of measured and predicted phases of these elements, in the same method. Most of those were relaxed by a learned potential and then loosely by DFT, which in a few left the potential's cell as it was.", "In our tests the cohesive energies of 22 transition metals missed by 0.4 eV per atom on average, and a compound carries its elements' errors in proportion.", "The states at the Fermi level are averaged over about 0.1 eV.", "A label such as Pd1 counts that element's sites, in the structure's order.", "The formation energy is relative to fcc Pd (ferromagnetic in r²SCAN, unlike the real metal; the moments lower that metal by about 10 meV per Pd atom), fcc Pt and fcc Cu.", "Our list of phases has no other structure of this formula, so none was compared."], "values": {"formation_energy_eV_per_atom": -0.076, "energy_above_hull_meV_per_atom": 16, "cohesive_energy_eV_per_atom": 4.8, "band_gap_eV": 0.0, "states_at_fermi_level_per_eV_per_atom": 1.21, "unenhanced_sommerfeld_coefficient_mJ_per_K2_per_mol_of_atoms": 2.86, "density_g_per_cm3": 15.55, "volume_Å3_per_atom": 14.55, "magnetic_order": "none", "formation_energy_with_spin_orbit_eV_per_atom": -0.077, "band_gap_with_spin_orbit_eV": 0.0, "states_at_fermi_level_with_spin_orbit_per_eV_per_atom": 1.17, "dimensions_of_bonding": 3, "is_polar": false, "nearest_neighbours_Å": {"Pd–Pt": 2.69, "Pt–Pt": 2.69, "Pd–Cu": 2.7, "Pt–Cu": 2.7}, "neighbours": {"Pd1": "2 Cu at 2.72 Å, 8 Pt (4 at 2.74 and 4 at 2.75 Å) and 2 Pd at 2.80 Å [cuboctahedron]", "Pd2": "5 Pt (2 at 2.72, 2 at 2.74 and 1 at 2.82 Å), 2 Cu at 2.72 and 2.73 Å and 5 Pd (2 at 2.74, 1 at 2.77 and 2 at 2.78 Å) [cuboctahedron]", "Pd3": "6 Pt at 2.69 to 2.82 Å, 2 Cu at 2.70 Å and 4 Pd (2 at 2.74, 1 at 2.77 and 1 at 2.80 Å) [cuboctahedron]", "Pt1": "2 Pt at 2.69 Å, 6 Pd (2 at 2.69 and 4 at 2.72 Å) and 4 Cu at 2.75 Å [cuboctahedron]", "Pt2": "5 Pd (1 at 2.70 and 4 at 2.75 Å), 4 Pt (3 at 2.72 and 1 at 2.77 Å) and 3 Cu (1 at 2.72 and 2 at 2.74 Å) [cuboctahedron]", "Pt3": "3 Pt (1 at 2.69, 1 at 2.72 and 1 at 2.77 Å), 2 Cu at 2.70 Å and 7 Pd (4 at 2.74 and 3 at 2.82 Å) [cuboctahedron]", "Cu": "7 Pt at 2.70 to 2.75 Å and 5 Pd (2 at 2.70, 2 at 2.72 and 1 at 2.73 Å) [cuboctahedron]"}, "shortest_distances_of_other_pairs_Å": {"Cu–Cu": 3.88}, "lowest_mixture_of_other_formulas": [{"formula": "Pd5Pt2Cu", "space_group": "Immm", "share_of_atoms": 0.667, "formation_energy_eV_per_atom": -0.067, "structure_is_by_analogy": true}, {"formula": "Pt3Cu", "space_group": "Cmmm", "share_of_atoms": 0.333, "formation_energy_eV_per_atom": -0.141, "structure_is_from": "Alexandria"}], "energy_above_that_mixture_meV_per_atom": 16}, "structure": {"cell": {"a": 11.601, "b": 3.878, "c": 8.645, "beta": 116.18}, "sites": [["Pd", "2a", 0, 0, 0], ["Pd", "4i", 0.1637, 0, 0.4986], ["Pd", "4i", 0.2558, 0, 0.2525], ["Pt", "2d", 0, 0.5, 0.5], ["Pt", "4i", 0.3318, 0, 0.9985], ["Pt", "4i", 0.4217, 0, 0.7502], ["Cu", "4i", 0.0837, 0, 0.7514]], "relaxed_in": "r²SCAN", "before_relaxation": {"source": "a calculated one from the Alexandria database", "space_group": "C2/m", "cell": {"a": 11.707, "b": 3.926, "c": 8.748, "beta": 116.3}, "sites": [["Pd", "2a", 0, 0, 0], ["Pd", "4i", 0.1637, 0, 0.4987], ["Pd", "4i", 0.2554, 0, 0.2521], ["Pt", "2d", 0, 0.5, 0.5], ["Pt", "4i", 0.3317, 0, 0.9987], ["Pt", "4i", 0.4216, 0, 0.7503], ["Cu", "4i", 0.0837, 0, 0.7514]]}}, "notes_on_the_results": {"notes": ["The relaxed crystal is itself among the listed phases, one from Alexandria.", "No lower state came from starting with parallel or opposed spins."]}, "run_times": {"relaxation_and_ground_state": ["The learned potential PET-MAD, first guess at the structure, which DFT may not use (12 atoms): 11 s on 4 vCPUs (AMD EPYC).", "r²SCAN single point, 2 runs (12 atoms): 21 s (200 k-points, light settings) and 28 s (60 k-points, spin-polarised) on 4 vCPUs (AMD EPYC).", "r²SCAN single point, 18 runs (12 atoms): from 10 s to 23 s (both of those: 200 k-points, spin-polarised, light settings) on 16 vCPUs (AMD EPYC), summing to 4.4 min.", "r²SCAN relaxation, 2 runs (12 atoms): 14 s (240 k-points, 5 steps) and 21 s (525 k-points, 4 steps) on 16 vCPUs (AMD EPYC).", "r²SCAN single point with band energies (12 atoms, 240 k-points, bands at 314 k-points): 39 s on 16 vCPUs (AMD EPYC).", "r²SCAN single point with density of states (12 atoms, 108 k-points, 864-point k-mesh for the density of states): 20 s on 16 vCPUs (AMD EPYC).", "r²SCAN+SOC single point with density of states (12 atoms, 108 k-points, 864-point k-mesh for the density of states): 57 s on 16 vCPUs (AMD EPYC).", "Together these used 1.9 vCPU-hours."]}}